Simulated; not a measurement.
{"formula": "K2Ce2HfS6", "space_group": "C2/m", "property": "magnetic ground state among collinear orders", "method": {"name": "r²SCAN+rVV10", "program": "dft", "known_error": "On compounds of Ce, Yb and the actinides in our tests, it told rightly whether a magnet has a net moment or is an antiferromagnet in 29 of 41, and gave moments to 30 of 43 that have no magnetic order. Its competing phases and elements may have used any of our builds. Put on one zero, their energies agreed within 0.13 meV per atom in nine of ten, but about one magnetic run in fifty ended in another state."}, "notes": ["The moments are spins alone, and a site's is that within a sphere whose radius is about 0.4 of its atom's shortest bond.", "The values with spin–orbit coupling rest on a further run, with no atom moved and the spins started along c. All the others leave it out. A small change in Ce's spin doesn't show that the coupling matters little.", "r²SCAN leaves the 4f electron of trivalent Ce at the Fermi level, which can make an insulator a metal. A partly filled 4f shell has several states in r²SCAN, and a calculation can end in one that is up to 0.1 eV per atom above the lowest.", "Beside the open 4f shell of trivalent Ce, Eu or Yb, the gap in r²SCAN+rVV10 usually opens at the 4f levels, and was 4 to 8 times too narrow in our tests on five oxides.", "The moment on Ce is the spin alone, without the orbital moment, which opposes the spin and is usually larger."], "caution": "Some of these results are doubtful; see the notes after them.", "values": {"magnetic_order": "ferromagnetic", "kind_of_order_is_decided_in_this_method": false, "net_moment_μB_per_formula_unit": 2.0, "magnetisation_T": 0.075, "site_moments_μB": {"Ce": 0.99}, "with_spin_orbit": {"sizes_of_spin_moments_μB": {"Ce": 0.98}, "net_spin_moment_μB_per_formula_unit": 1.98}, "without_it_on_the_same_k_points": {"sizes_of_spin_moments_μB": {"Ce": 0.99}, "net_spin_moment_μB_per_formula_unit": 2.0}, "list_of_orders": [{"order": "spins opposed in none of the Ce–Ce pairs at 3.91 Å, none at 4.08 Å and all at 7.71 Å", "energy_meV_per_magnetic_atom": -177}, {"order": "spins opposed in all of the Ce–Ce pairs at 3.91 Å, all at 4.08 Å and all at 7.71 Å", "energy_meV_per_magnetic_atom": -177}, {"order": "spins opposed in all of the Ce–Ce pairs at 3.91 Å, all at 4.08 Å and none at 7.71 Å", "energy_meV_per_magnetic_atom": -177}, {"order": "spins opposed in none of the Ce–Ce pairs at 3.91 Å, half at 4.08 Å and none at 7.71 Å", "energy_meV_per_magnetic_atom": -176}, {"order": "parallel spins", "energy_meV_per_magnetic_atom": 0}]}, "structure": {"cell": {"a": 7.059, "b": 12.006, "c": 7.714, "beta": 108.03}, "sites": [["K", "4g", 0, 0.1719, 0], ["Ce", "4h", 0, 0.3344, 0.5], ["Hf", "2c", 0, 0, 0.5], ["S", "4i", 0.2315, 0, 0.301], ["S", "8j", 0.2201, 0.1533, 0.6993]], "relaxed_in": "r²SCAN+rVV10", "starting_structure": "a calculated one from the Alexandria database"}, "ground_state": {"method": "r²SCAN+rVV10", "program": "dft", "energy_above_hull_meV_per_atom": 38}, "notes_on_the_results": {"notes": ["A run with spin–orbit coupling can settle in several states, so it was started both afresh and from the saved density of a run without the coupling. The start from the density gives the values with the coupling, since it ended 72 meV per Ce atom below the fresh start, which had a gap of 0.60 eV. These starts can't rule out a still lower state. Each run that read the density was on the DFT code, and its time includes a repeat of the run that saved it.", "By their coarse meshes of k-points, the list's energies can be several meV off.", "The magnetic order is undecided, since the lowest states are too close to rank with confidence. One of them has opposed spins and no net moment, and the values are for another.", "This is the lowest state found from 13 collinear starts. The list's distances and energies, per Ce, are from rougher runs with fewer k-points, on the structure relaxed from parallel spins. With the two compared states relaxed and with the full k-points, the best other state (spins opposed in all of the pairs at 3.91 Å, all at 4.08 Å and none at 7.71 Å) lies 0.1 meV per Ce higher. The list leaves out further states, from −176 up.", "The rougher runs and the final ones disagree by far more than their k-points explain, so they probably reached different fillings of the orbitals. So the differences from parallel spins in the list aren't couplings of the spins, and the order is in doubt.", "Two rougher runs on one structure, from the same starting spins, ended 32 meV per atom apart, probably in different states of the electrons, so the differences between the crystal's magnetic orders are in doubt."]}}